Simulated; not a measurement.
{"formula": "Sr3ZnGe3", "space_group": "C2/m", "property": "electric field gradients and quadrupole couplings", "method": {"name": "r²SCAN", "program": "dft", "known_error": "In our tests on 74 crystals, 83 quadrupole couplings of various elements lay typically 10% from the measured ones, and within 25% four times in five, though small ones can be far off."}, "notes": ["The gradients are for atoms at rest. Vzz is the tensor's principal value of largest size. A coupling is the size of eQVzz/h, for the isotope's tabulated quadrupole moment Q (Stone, IAEA, INDC(NDS)-0833, 2021). A site's number counts its element's sites in the structure's order."], "caution": "Some of these results are doubtful; see the notes after them.", "structure": {"cell": {"a": 11.137, "b": 4.764, "c": 14.88, "beta": 111.52}, "sites": [["Sr", "4i", 0.0375, 0, 0.3826], ["Sr", "4i", 0.0981, 0, 0.9226], ["Sr", "4i", 0.2477, 0, 0.2281], ["Zn", "4i", 0.2587, 0, 0.6018], ["Ge", "4i", 0.3688, 0, 0.4639], ["Ge", "4i", 0.3917, 0, 0.9238], ["Ge", "4i", 0.4527, 0, 0.7687]], "relaxed_in": "r²SCAN", "starting_structure": "a calculated one from the Alexandria database"}, "values": {"sites": {"Sr1": {"Vzz_1e21_V_per_m2": 5.02, "asymmetry": 0.16, "isotope": "87Sr", "quadrupole_coupling_size_MHz": 37.0, "highest_NQR_line_MHz": 6.16}, "Sr2": {"Vzz_1e21_V_per_m2": -1.24, "asymmetry": 0.62, "isotope": "87Sr", "quadrupole_coupling_size_MHz": 9.16, "highest_NQR_line_MHz": 1.48}, "Sr3": {"Vzz_1e21_V_per_m2": -2.02, "asymmetry": 0.65, "isotope": "87Sr", "quadrupole_coupling_size_MHz": 14.9, "highest_NQR_line_MHz": 2.39}, "Zn": {"Vzz_1e21_V_per_m2": -1.98, "asymmetry": 0.51, "Vzz_axis": "towards a neighbouring Ge", "isotope": "67Zn", "quadrupole_coupling_size_MHz": 5.83, "highest_NQR_line_MHz": 1.67}, "Ge1": {"Vzz_1e21_V_per_m2": 9.42, "asymmetry": 0.72, "isotope": "73Ge", "quadrupole_coupling_size_MHz": 44.6, "highest_NQR_line_MHz": 7.12}, "Ge2": {"Vzz_1e21_V_per_m2": -12.7, "asymmetry": 0.72, "isotope": "73Ge", "quadrupole_coupling_size_MHz": 60.0, "highest_NQR_line_MHz": 9.56}, "Ge3": {"Vzz_1e21_V_per_m2": 10.7, "asymmetry": 0.97, "isotope": "73Ge", "quadrupole_coupling_size_MHz": 50.5, "highest_NQR_line_MHz": 7.74}}}, "ground_state": {"method": "r²SCAN", "program": "dft", "energy_above_hull_meV_per_atom": 50, "magnetic_order": "none"}, "notes_on_the_results": {"notes": ["At Sr1, Sr2, Sr3, Ge1, Ge2 and Ge3, a coarser mesh of k-points may change the gradient by up to a quarter, or by 0.04 × 10²¹ V/m² where it is small.", "Where the asymmetry is near 1, Vzz's sign and axis say little."]}, "run_times": {"this_property": ["r²SCAN single point with electric field gradients, 2 runs (14 atoms): 20 s (288 k-points) and 24 s (540 k-points) on 16 vCPUs (AMD EPYC)."]}}